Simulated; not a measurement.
{"property": "capture of carriers at a defect's level", "host": "wurtzite ZnO", "formula": "ZnO", "space_group": "P6_3mc", "defect": "a vacancy of O next to an interstitial H", "symbol": "v_O–H_i", "level": "(+3/+2)", "method": "Every value is calculated by DFT, and not measured, in our plane-wave PAW DFT code. Each is under its method's name: the screened hybrid HSE06; DD-r²SCAN, which is r²SCAN with a share of 1/ε∞ = 0.229 of unscreened exact exchange; the middle-range hybrid HISS; or plain r²SCAN, whose gap is too narrow. The cell has 140 sites, on r²SCAN's lattice, with one mean-value k-point and smooth cutoffs centred on 510 eV (HSE06 and HISS) and 540 eV (DD-r²SCAN and r²SCAN). Each charge's start came from a search of many sites, shapes and spins in r²SCAN and HSE06, on an earlier build. HSE06 relaxed those starts. To find two states that a downhill path joins, one charge's structure is then given the other charge and relaxed. Each method relaxed both states at those spins, and followed each along the line through the minima, with closed shells kept unpolarised. Lower electronic states were searched for at both minima's structures, and not at the other points. The points take a looser SCF tolerance than the default, which moved a test's energy by under 0.2 meV. Where the carrier leaves its orbital on the defect, the difference of the two curves is extended as a straight line. Levels have Kumagai and Oba's correction (Phys. Rev. B 89, 195205), and count from that method's own band edges. The ions beyond the cell are added, as a second vibration that a point charge displaces, to the relaxation energies, Huang–Rhys factors, light, barriers and cross-sections. Cross-sections follow Alkauskas, Yan and Van de Walle (Phys. Rev. B 90, 075202), on each method's anharmonic curves. All take HSE06's electron–phonon coupling with the bands within 26 meV of the edge, uncorrected for the cell's charge, and a point charge's Sommerfeld factor at HSE06's harmonic mean mass. That analysis is by our own code. There is no spin–orbit coupling, dispersion term, vibrational entropy or narrowing of the gap by vibrations.", "lab_check": {"result": "This kind missed most of the marks that were set before it was compared with measurements. Only its levels passed. The figures are HSE06's, mostly for Si, Ge and GaN, and no gate oxide or silicon nitride was checked.", "levels": "Passed in HSE06 and DD-r²SCAN, and missed in the other two. 55 of 57 were found, and missed by 0.13 eV on average (10% of the gap), and by up to 0.67. DD-r²SCAN's missed by 0.13, HISS's by 0.18 and r²SCAN's by 0.28. Differences within a host missed by 0.14 eV, which is 90% of their mean size, though those over 0.2 eV had the right sign in 93% of pairs. The only three in oxides (Ga₂O₃ and ZnO) were all about 0.4 eV too shallow (34 to 71% of their depth). HSE06's gaps of GaN and AlN are 8% too narrow, and the other hybrids' 5 to 16% too wide. Oxides' gaps may be further off.", "relaxation_energies": "Missed. 20 were too large by 0.17 eV on average (53% of the measured mean), as an offset and not a factor, and the other hybrids' were larger still. In GaN about 0.07 eV of that comes from how the measured ones are defined. Changes within a host were good to 28%, and those over 0.1 eV had the right sign in 96% of pairs. Ten phonon energies were 37% too low, largely as they leave out the ions beyond the cell.", "light": "Missed. All 16 energies were too low, by 0.45 eV on average (17%; DD-r²SCAN's missed by 12% and HISS's by 11%) and by up to 1.3 in ZnO, though changes over 0.2 eV within a host all had the right sign. Ten widths in GaN were within 11% on average, but their order was unreliable.", "cross_sections": "Missed badly. 30 of 44 got a value. The 16 that release under three times their relaxation energy were off by a median factor of 10, and by up to 10⁵. The other 14 were off by a median factor of about 6,000, and by up to 10¹⁰ or more, nearly all too low, as were all 7 at attractive centres.", "barriers": "Missed. The cross-sections' own had a value for only 11, which missed by 0.02 eV on average, or as much as their size. Of the 16 classical barriers on the curves, 8 were under 0.1 eV, and the rest were 0.12 to 2.3 eV. So a high barrier or a small cross-section here doesn't show that the real capture is slow."}, "known_error": "A random sample, of 69 levels of 25 defects, was repeated in HSE06 in a cell about twice as large, at one k-point. In gaps over 2 eV the levels moved by 0.3% of the gap on average, the relaxation energies by 1.5% of their mean and the barriers by 5% of theirs. In narrower gaps those were 1.3%, 7% and 27%, the last mostly in a few cases. Cross-sections typically moved under twofold, but at worst by over 10⁵ (in Ge). By the later, fuller set of those repeats, about one in nine distances between the minima, and one in seven Huang–Rhys factors, moved by 10% or more. Searching 26 crossings in all coordinates changed their barriers by about 20% of their mean, and lowered 5 by over 0.1 eV. In a small cell, VASP's HSE06 repeated 172 sums of the two relaxation energies to 0.3% of their mean in the wider gaps, and to 0.5% in the narrower. In one more it ended in another electronic state, and was 55% higher. A barrier that rests on an extended curve is rough. Searching 61 defects again, with three times the random moves, found a lower state at 7 of their 183 stable charges (4%).", "definitions": "Q is the mass-weighted distance along the straight line from the higher charge's minimum (x = 0) to the lower's (x = 1). A charge's relaxation energy is its energy at the other's structure above its own minimum. Its phonon energy is from the cell's curvature along Q about that minimum, and its Huang–Rhys factor counts the phonons in its relaxation. A barrier on the curves is the least classical energy at which the two states meet, with the carrier at its band's edge. Tunnelling or a crossing off the line can make a real activation energy far lower, and a repulsive centre's field adds to it. Marcus's is (released − λ)²/4λ, for the mean relaxation energy λ, where the two are within twofold. A capture is inverted if it releases more than the final charge's relaxation energy. Light's energies are vertical ones, between the level and that band's edge. They're given where they lie in the gap and both charges keep the carrier on the defect, and don't show that it glows. A width is at half height, for a Gaussian. It takes one vibration along the line for all those in the cell, and so is narrower than they would give wherever soft and stiff ones both take part. A cross-section is for direct capture by many phonons alone, into one final structure, and is the coefficient over √(3kT/m), with the density-of-states mass. It leaves out capture through excited or hydrogen-like states, other vibrations, Auger capture and light, so a real one can be far larger. The carrier is taken to be in its band, though many oxides trap holes by themselves. A host's atom between the sites, with an empty site beside it, has sometimes just swung aside by about 1 Å, with its bonds whole. A small v is a vacancy.", "notes_with_values_in_HSE06_unless_they_name_another_method": ["Some of these results are doubtful; see the notes after them."], "band_gap_eV": {"HSE06": 2.54, "DD-r²SCAN": 3.35, "HISS": 3.46, "r²SCAN": 1.26}, "level_above_valence_band_eV": {"HSE06": 1.27, "DD-r²SCAN": 1.74, "HISS": 1.89, "r²SCAN": 0.35}, "distance_between_the_minima_u½Å": {"HSE06": 7.03, "DD-r²SCAN": 6.9, "HISS": 6.64, "r²SCAN": 7.73}, "longest_move_of_an_atom_Å": {"HSE06": 0.64, "DD-r²SCAN": 0.65, "HISS": 0.62, "r²SCAN": 0.72}, "part_of_each_relaxation_energy_from_ions_beyond_the_cell_eV": 0.21, "states": [{"charge": 3, "net_spin_μB": 0, "structure_in_HSE06": "One Zn lies between the sites, with 3 O at 1.82 to 2.06 Å, 1 H at 2.23 Å and 2 Zn at 2.62 Å. One H lies between the sites, with 1 O at 0.96 Å. A 4-fold site of O is empty, 2.38 Å from the Zn and 2.62 Å from the H. A 4-fold site of Zn is empty, 1.12 Å from the Zn and 1.17 Å from the H. The two empty sites are 1.97 Å apart. Those two atoms are 2.23 Å apart.", "relaxation_energy_eV": {"HSE06": 1.23, "DD-r²SCAN": 1.28, "HISS": 1.36, "r²SCAN": 1.06}, "phonon_energy_meV": {"HSE06": 13, "DD-r²SCAN": 13, "HISS": 14, "r²SCAN": 12}, "Huang_Rhys_factor": {"HSE06": 82.0, "DD-r²SCAN": 83.0, "HISS": 84.0, "r²SCAN": 75.0}}, {"charge": 2, "net_spin_μB": 1, "structure_in_HSE06": "One H lies between the sites, with 1 O at 0.96 Å. A 4-fold site of O is empty, 2.72 Å from the H. Of the host's other atoms, these have drawn together: O–Zn from 3.23 to 2.17 Å. Of the host's other atoms, these have drawn apart: Zn–O from 1.98 to 3.10 Å.", "relaxation_is_a_rough_one_from_an_extended_curve_in": "HSE06, DD-r²SCAN, HISS and r²SCAN", "relaxation_energy_eV": {"HSE06": 1.15, "DD-r²SCAN": 1.11, "HISS": 1.19, "r²SCAN": 0.97}, "phonon_energy_meV": {"HSE06": 16, "DD-r²SCAN": 16, "HISS": 17, "r²SCAN": 14}, "Huang_Rhys_factor": {"HSE06": 63.0, "DD-r²SCAN": 59.0, "HISS": 61.0, "r²SCAN": 58.0}}], "electron_capture": {"reaction": "v_O–H_i(+3) + e⁻ → v_O–H_i(+2)", "centre": "attractive", "energy_released_eV": {"HSE06": 1.28, "DD-r²SCAN": 1.61, "HISS": 1.57, "r²SCAN": 0.91}, "barrier_rests_on_an_extended_curve_in": "HSE06, DD-r²SCAN, HISS and r²SCAN", "barrier_on_the_curves_eV": {"HSE06": 0.0, "DD-r²SCAN": 0.09, "HISS": 0.04, "r²SCAN": 0.0}, "Marcus's_barrier_eV": {"HSE06": 0.0, "DD-r²SCAN": 0.04, "HISS": 0.02, "r²SCAN": 0.0}, "absorbed_light_that_frees_the_carrier_eV": {"HSE06": 2.51, "DD-r²SCAN": 2.89, "HISS": 2.94}, "doubts_on_the_cross_section": "A value over 1.7e-13 cm² passes what s-wave scattering allows at 300 K, so it only shows that the capture is very fast.", "direct_multiphonon_cross_section_at_300_K_cm²": {"HSE06": 1.7e-11, "DD-r²SCAN": 1.8e-12, "HISS": 5.2e-12, "r²SCAN": 2.4e-11}, "its_range_among_the_hybrids_in_decades": 1.0, "in_HSE06": {"coupling_eV_per_u½Å": 0.11, "coupling_taken_at": "v_O–H_i(+2)", "Sommerfeld_factor_at_300_K": 27.0, "coefficient_at_300_K_cm³_per_s": 0.00039, "cross_section_cm²": {"150 K": 3.7e-11, "450 K": 1e-11}, "its_activation_energy_near_300_K_eV": -0.03}}, "hole_capture": {"reaction": "v_O–H_i(+2) + h⁺ → v_O–H_i(+3)", "centre": "repulsive", "energy_released_eV": {"HSE06": 1.27, "DD-r²SCAN": 1.74, "HISS": 1.89, "r²SCAN": 0.35}, "barrier_on_the_curves_eV": {"HSE06": 0.0, "DD-r²SCAN": 0.06, "HISS": 0.06}, "Marcus's_barrier_eV": {"HSE06": 0.0, "DD-r²SCAN": 0.06, "HISS": 0.07, "r²SCAN": 0.11}, "emitted_light_eV": {"DD-r²SCAN": 0.46, "HISS": 0.53}, "its_width_at_0_K_eV": {"HISS": 0.41}, "no_cross_section": "No usable electron–phonon coupling was obtained."}, "agreement_between_methods": {"the_level_lies": {"in the gap's lower half": "HSE06 and r²SCAN", "in the gap's upper half": "DD-r²SCAN and HISS"}, "the_lower_barrier_on_the_curves_is": {"neither, within 0.05 eV or both too high": "HSE06, DD-r²SCAN and HISS", "the electron's": "r²SCAN"}, "the_electron's_capture_is": {"inverted": "HSE06, DD-r²SCAN and HISS", "not inverted": "r²SCAN"}, "the_hole's_capture_is": {"inverted": "HSE06, DD-r²SCAN and HISS", "not inverted": "r²SCAN"}, "range_of_λ_among_the_hybrids_as_percent_of_its_mean": 7}, "atoms_in_HSE06": {"orbital_that_takes_the_carrier": "By Löwdin's projections at x = 0.5 and one k-point, which can make like atoms differ, it has 27% on Zn1 (mostly s), 10% on Zn2 (mostly s), 10% on Zn3 (mostly s) and 8% on Zn7 (mostly s), and 7% on the half of the atoms that is furthest from the defect.", "bonds_and_near_distances_that_change_most_Å_from_+3_to_+2": ["Zn1–Zn3 4.213 → 3.402", "Zn1–Zn2 4.178 → 3.384", "Zn1–Zn7 3.215 → 2.729", "Zn2–Zn3 4.005 → 3.566", "O4–Zn10 2.269 → 2.138", "Zn8–Zn1 2.620 → 2.748", "Zn9–Zn1 2.621 → 2.748", "O4–Zn1 2.058 → 2.168", "O2–Zn1 1.817 → 1.923"], "shortest_distances_between_a_vacancy's_neighbours_Å": ["Zn–Zn 3.21 → 2.73 (3.21 in the perfect crystal)", "Zn–Zn 4.18 → 3.38 (3.24 in the perfect crystal)", "Zn–Zn 4.00 → 3.57 (3.24 in the perfect crystal)", "Zn–Zn 4.21 → 3.40 (3.24 in the perfect crystal)", "Zn–Zn 4.05 → 3.63 (3.21 in the perfect crystal)", "Zn–Zn 4.08 → 3.64 (3.21 in the perfect crystal)"], "columns": "atom | place at x = 0, in Å from the defect's middle | move to x = 1, in Å | moments at x = 0 and 1, in μB | Bader charges likewise", "nearest_atoms": ["H1 | -0.34 -0.16 1.29 | -0.08 -0.07 0.04 | 0.00 0.01 | 0.53 0.54", "Zn1 | -0.70 -0.43 -0.90 | 0.55 0.33 0.08 | 0.00 0.28 | 1.21 0.86", "O1 | -0.28 -0.17 2.24 | -0.04 -0.03 0.04 | 0.00 0.01 | -1.23 -1.24", "O2 | -0.25 -2.17 -0.61 | -0.01 0.16 0.04 | 0.00 0.04 | -1.27 -1.29", "O3 | -1.97 0.84 -0.59 | 0.11 -0.08 0.03 | 0.00 0.04 | -1.27 -1.29", "O4 | -0.34 -0.20 -2.91 | 0.05 0.03 -0.06 | 0.00 0.05 | -1.31 -1.30", "Zn2 | 3.32 -0.40 0.25 | -0.23 0.12 -0.09 | 0.00 0.11 | 1.26 1.19", "Zn3 | 1.33 3.08 0.28 | -0.02 -0.27 -0.10 | 0.00 0.10 | 1.26 1.19", "Zn4 | -2.00 0.82 2.81 | -0.02 0.00 0.01 | 0.00 0.00 | 1.32 1.31", "Zn5 | -0.29 -2.15 2.78 | -0.01 -0.02 0.02 | 0.00 0.00 | 1.32 1.32", "Zn6 | 1.41 0.82 2.80 | -0.03 -0.02 -0.02 | 0.00 0.01 | 1.33 1.32", "Zn7 | 1.33 0.77 -3.08 | 0.07 0.04 0.22 | 0.00 0.09 | 1.27 1.19", "Zn8 | -2.10 0.91 -2.66 | 0.06 -0.08 0.09 | 0.00 0.00 | 1.30 1.30", "Zn9 | -0.26 -2.28 -2.69 | -0.04 0.09 0.10 | 0.00 0.00 | 1.30 1.30", "Zn10 | -0.36 -0.21 -5.18 | 0.04 0.02 0.07 | 0.00 0.00 | 1.30 1.31"]}, "curves_in_HSE06": {"columns": "x | Q in u½Å | the cell's energy in eV above its own minimum, of v_O–H_i(+3) | of v_O–H_i(+2). Brackets mark a point that the curve leaves out, as one charge's electrons are changing their state there or before it, and a dash one that wasn't obtained.", "points": ["-1.48 | -10.43 | 2.624 | –", "-1.12 | -7.87 | 1.419 | (2.398)", "-0.76 | -5.33 | 0.620 | (1.615)", "-0.38 | -2.65 | 0.146 | (1.118)", "0.00 | 0.00 | 0.000 | (0.802)", "0.17 | 1.17 | 0.027 | (0.644)", "0.33 | 2.34 | 0.110 | 0.467", "0.50 | 3.51 | 0.248 | 0.291", "0.67 | 4.68 | 0.445 | 0.141", "0.83 | 5.86 | 0.703 | 0.038", "1.00 | 7.03 | 1.023 | 0.000", "1.33 | 9.32 | 1.821 | 0.168", "1.61 | 11.31 | (2.671) | 0.617", "1.90 | 13.38 | (3.644) | 1.412", "2.21 | 15.50 | – | 2.579"]}, "repeats": {"HSE06_in_72_sites_at_one_k_point": {"note": "A relaxation energy is a rough one, from an extended curve.", "level_above_valence_band_eV": 1.15, "distance_u½Å": 6.77, "relaxation_energies_eV": [1.22, 1.13], "barriers_eV": {"electron": 0.02, "hole": 0.0}}}, "host_crystal": {"primitive_cell_Å": ["3.2354 0.0000 0.0000", "-1.6177 2.8020 0.0000", "0.0000 0.0000 5.2115"], "supercell_matrix": [[2, 4, -1], [1, -3, -1], [-4, -3, -1]], "nearest_image_Å": 12.4, "means_over_directions_in_r²SCAN": {"optical_permittivity": 4.36, "static_permittivity": 9.08, "mean_longitudinal_optical_phonon_meV": 70}, "masses_of_one_band_and_valley_in_HSE06": {"electron": {"density_of_states": 0.25, "harmonic_mean": 0.25}, "hole": {"density_of_states": 1.7, "harmonic_mean": 0.7}}}, "notes_on_the_results": {"notes_with_values_in_HSE06_unless_they_name_another_method": ["This v_O–H_i(+3) lies 0.33 eV above the lowest that was found at that charge, and so is metastable. The level between the two charges' lowest states is at 1.59 eV from the valence band's edge.", "v_O–H_i(+2) is never the lowest charge (a negative U), by at least 0.71 eV: +3 and +1 are equal at 0.88 eV from the valence band's edge.", "In the search for starts this pair at +3 and +2 lay above its separated parts at every Fermi level, so there it isn't bound, and would last only while they can't move.", "In HSE06, DD-r²SCAN, HISS and r²SCAN an atom moves by over 0.6 Å, so one straight vibration describes the change only roughly."]}, "run_times": ["HSE06 relaxation and search for lower electronic states in our DFT code, 4 runs (140 atoms): 17 to 28 s each on one H200.", "HSE06 in our DFT code: both charges' relaxations, the points of both curves, and the searches for lower electronic states, 2 runs (72 to 140 atoms): 120 to 146 s each on one H200.", "HSE06 relaxation of the perfect supercell, and band edges in the primitive cell, in our DFT code, 2 runs (72 to 140 atoms): 13 to 16 s each on one H200.", "HSE06 electron–phonon couplings with the band edges in our DFT code (140 atoms): 96 s on one H200.", "DD-r²SCAN in our DFT code: both charges' relaxations, the points of both curves, and the searches for lower electronic states (140 atoms): 184 s on one H200.", "DD-r²SCAN relaxation of the perfect supercell, and band edges in the primitive cell, in our DFT code (140 atoms): 17 s on one H200.", "HISS in our DFT code: both charges' relaxations, the points of both curves, and the searches for lower electronic states (140 atoms): 193 s on one H200.", "HISS relaxation of the perfect supercell, and band edges in the primitive cell, in our DFT code (140 atoms): 26 s on one H200.", "r²SCAN in our DFT code: both charges' relaxations, the points of both curves, and the searches for lower electronic states (140 atoms): 490 s on 32 vCPUs (AMD EPYC).", "r²SCAN relaxation of the perfect supercell, and band edges in the primitive cell, in our DFT code (140 atoms): 12 s on 32 vCPUs (AMD EPYC)."]}